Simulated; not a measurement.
{"series": "CO* → C* + O* on Mo(110)", "what_changes": "the layer that covers the face", "about": "These values are gathered from the members' own records, and the series may have further members that aren't given here. A pair of members is compared in the methods that have both. The methods disagree on it if two put it in opposite orders, each by more than any stated margin, and it's otherwise too close to tell if one is within that margin. Signs are counted likewise. A percentage is null where the mean size is within the margin. Agreement between methods doesn't show that they're right.", "quantities": [{"quantity": "the top above the free molecule, in eV", "methods_and_checks": ["Plane-wave PAW DFT. rev-vdW-DF2 made the structures and vibrations, from starts that learned potentials proposed, and r²SCAN+rVV10, optB88-vdW and RPBE are single points on those structures. optB88-vdW is close kin to rev-vdW-DF2, so their agreement shows little. RPBE has no dispersion, so it binds large fragments too weakly, to the slab and to each other. A star marks what is adsorbed. Energies are electronic, with no zero-point energy unless they say so. PET-MAD ran with D3 dispersion. A covered cell keeps its whole layer, and no barrier to getting through that is counted. Against 15 barriers of small molecules on Ru, Rh, Ir and NiAl, derived from measurements (three are those of functionals that match molecular beams, one of them RPBE), the mean absolute error was 0.41 eV (46% of the mean size) in rev-vdW-DF2, 0.50 (55%) in r²SCAN+rVV10, 0.35 (39%) in optB88-vdW and 0.16 (18%) in RPBE. On average rev-vdW-DF2 put the 7 from the gas 0.56 eV (77%) too low, the 5 splittings on the surface 0.29 eV (31%) too low and the 3 recombinations 0.28 eV (22%) too high. In rev-vdW-DF2, 29 differences between them of over 0.2 eV (0.87 on average) were 58% off, and 86% had the right sign. So rev-vdW-DF2 missed our pass mark (0.2 eV and 25%, with differences under 50% off and 85% right in sign). RPBE met it. Trends between faces are barely tested. No measured case had a halogen, a precursor or a large ligand, or was on Mo or a silicide. That check is of clean faces. Among spectators only two values were checked, water's binding among O on Ru and CO's barrier to burning among O on Rh (with 0.44 of a layer, against the measured 0.5), and the mean absolute error was 0.18 eV (20% of the mean size) in rev-vdW-DF2, 0.33 (37%) in r²SCAN+rVV10, 0.18 (21%) in optB88-vdW and 0.27 (30%) in RPBE. These are too few for a pass."], "members": [{"member": "none", "rev-vdW-DF2": -1.14, "r²SCAN+rVV10": -1.26, "optB88-vdW": -1.08, "RPBE": -0.42}, {"member": "acac*, 4 in the cell, or 2.3 a nm² (acac is acetylacetonate, C5H7O2)", "note": "Its own record lists doubts. ", "rev-vdW-DF2": -1.21, "r²SCAN+rVV10": -1.38, "optB88-vdW": -1.15, "RPBE": -0.33}, {"member": "Br*, 7 in the cell, or 6.2 a nm²", "note": "Its own record lists doubts.", "rev-vdW-DF2": -0.85, "r²SCAN+rVV10": -0.97, "optB88-vdW": -0.71, "RPBE": 0.07}, {"member": "I*, 7 in the cell, or 6.2 a nm²", "note": "Its own record lists doubts.", "rev-vdW-DF2": -0.54, "r²SCAN+rVV10": -0.61, "optB88-vdW": -0.4, "RPBE": 0.44}, {"member": "CO*, 8 in the cell, or 7.1 a nm²", "note": "Its own record lists doubts.", "rev-vdW-DF2": -0.48, "optB88-vdW": -0.41, "RPBE": 0.41}, {"member": "C*, 10 in the cell, or 8.9 a nm²", "note": "Its own record lists doubts. ", "rev-vdW-DF2": -1.6, "r²SCAN+rVV10": -1.65, "optB88-vdW": -1.5, "RPBE": -0.91}, {"member": "Cl*, 10 in the cell, or 8.9 a nm²", "note": "Its own record lists doubts.", "rev-vdW-DF2": 0.25, "r²SCAN+rVV10": 0.12, "optB88-vdW": 0.46, "RPBE": 1.37}, {"member": "F*, 12 in the cell, or 10.7 a nm²", "note": "Its own record lists doubts. ", "rev-vdW-DF2": -0.46, "r²SCAN+rVV10": -0.64, "optB88-vdW": -0.25, "RPBE": 0.52}, {"member": "O*, 12 in the cell, or 10.7 a nm²", "note": "Its own record lists doubts. ", "r²SCAN+rVV10": -0.69, "optB88-vdW": -0.37, "RPBE": 0.41}, {"member": "CO*, 14 in the cell, or 12.5 a nm²", "note": "Its own record lists doubts.", "rev-vdW-DF2": 0.5, "r²SCAN+rVV10": 0.18, "optB88-vdW": 0.81, "RPBE": 1.95}]}]}